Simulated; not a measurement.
{"step": "SiClCH3* → SiCH3* + Cl*", "face": "tetragonal MoSi₂(110)", "about": "Part of a network of reactions for the thermal atomic layer deposition of MoSi2 on itself. The slab was cut from the crystal at rev-vdW-DF2's lattice (a = 3.215, c = 7.867 Å), and is 6.8 Å thick, with its lowest 50% of atoms held and Mo and Si outermost. In rev-vdW-DF2 its surface energy is 8% above that of the lowest face that was tried, (112), at chemical potentials midway between those of the film's equilibria with its two neighbouring solids. In rev-vdW-DF2's tests of this slab with Cl, CO and an adatom, a finer k-mesh than the energies' moved an energy of adsorption by up to 0.005 eV (0.2%), a wider cell (where the site was the same) by 0.007 eV (0.3%), and more held layers by 0.04 eV (2.1%), where the percentages are of those energies' mean size. The film is taken to be this form of the crystal, though it may grow in another, or be amorphous.", "method": "Plane-wave PAW DFT in our DFT code. rev-vdW-DF2 made the structures and vibrations, from starts that learned potentials proposed, and r²SCAN+rVV10, optB88-vdW and RPBE are single points on those structures. optB88-vdW is close kin to rev-vdW-DF2, so their agreement shows little, and RPBE has no dispersion, so it binds large fragments too weakly. A star marks what is adsorbed. Each fragment is alone in its cell on a clean face, where a film that grows is crowded and rough. Energies are electronic, with no zero-point energy unless they say so. The slab is Mo28Si56, with its lowest 42 atoms held, in a cell of 1.25 nm² by 25 Å, with a dipole correction. Its k-mesh is 2×2 shifted for structures and 3×3 for energies, which are extrapolated from a Gaussian smearing of 0.2 eV. Each energy had a search for lower electronic states. rev-vdW-DF2's also tested for a magnet, and the other methods have spin only where it found one. Wavenumbers are with the slab held still, so by the reduced mass the stretch of a bond to one of its atoms is too low, by up to about half where that atom is much the lighter. Reactants and products are each at their lowest found, and apart, from runs that aren't among those timed here. Atoms count as bonded within 1.22 times the sum of their covalent radii plus 0.1 Å, and hollows of different stacking aren't told apart.", "search": "The learned potential PET-MAD began 18 scans and 40 guesses with the bonds half made, and refined the lowest, which it also tried at 24 other places. Another learned potential climbed from 32 copies of the lowest tops. DFT tried 4 of the lowest paths, and a lower one may exist. Moves between sites and conformers are taken to be faster than the step. One calculator jumped between all these structures, which is the likely cause of any warning on its trajectory's energy.", "known_errors": ["Against 15 barriers of small molecules on Ru, Rh, Ir and NiAl, derived from measurements (three are those of functionals that match molecular beams, one of them RPBE), the mean absolute error was 0.41 eV (46% of the mean size) in rev-vdW-DF2, 0.50 (55%) in r²SCAN+rVV10, 0.35 (39%) in optB88-vdW and 0.16 (18%) in RPBE. On average rev-vdW-DF2 put the 7 from the gas 0.56 eV (77%) too low, the 5 splittings on the surface 0.29 eV (31%) too low and the 3 recombinations 0.28 eV (22%) too high. In rev-vdW-DF2, 29 differences between them of over 0.2 eV (0.87 on average) were 58% off, and 86% had the right sign. So rev-vdW-DF2 missed our pass mark (0.2 eV and 25%, with differences under 50% off and 85% right in sign). RPBE met it. Trends between faces are barely tested. No measured case had a halogen, a precursor or a large ligand, or was on Mo or a silicide.", "A random 162 steps were searched again on PET-MAD alone, about three times as hard and from another seed. In rev-vdW-DF2 its top was over 0.1 eV lower (about 14% of a typical barrier) in 24, and that much higher in 11. Only 10 of the lower ones were converged saddles that lead to the products, and those were at most 0.5 eV lower.", "As a test of the program alone, VASP made r²SCAN+rVV10 single points on the same structures for 1099 steps of smaller fragments without spin. Its barriers differed from our DFT code's by a mean 0.004 eV (0.6% of their mean size), and by at most 0.03."], "outcome": "The top is a saddle that was converged on DFT's forces, with a negative curvature along its mode. DFT relaxations from its two sides gave the structures before and after it. Those could stop at 0.05 eV/Å, so either may be a shelf and no true minimum.", "top_above_the_reactants_eV": {"rev-vdW-DF2": 0.01, "r²SCAN+rVV10": 0.03, "optB88-vdW": 0.01, "RPBE": 0.02, "range": "0.02 eV, of values near zero (0.02 eV without RPBE)"}, "reaction_energy_eV": {"rev-vdW-DF2": -0.3, "r²SCAN+rVV10": -0.29, "optB88-vdW": -0.32, "RPBE": -0.36, "range": "0.07 eV, 22% of their mean size (0.03 eV without RPBE)", "signs": "agree"}, "rates": {"about": "By transition-state theory, at kT/h over the highest in free energy of the top and the two sides, with no tunnelling, diffusion or count of equivalent paths. Where two fragments meet, a constant is per site, and is to be multiplied by both coverages. The adsorbate's atoms vibrate harmonically on a rigid slab, with imaginary modes and those under 50 cm⁻¹ raised to that, which understates the entropy of what is loosely bound.", "°C": [200, 300, 400], "forward": {"rev-vdW-DF2_zero_point_change_to_the_top_eV": -0.01, "rev-vdW-DF2_prefactor_over_the_top_at_300_°C_per_s": "3.3e+12", "log10_rate_constant_per_s": {"rev-vdW-DF2": [12.5, 12.5, 12.5], "r²SCAN+rVV10": [12.3, 12.3, 12.4], "optB88-vdW": [12.5, 12.5, 12.5], "RPBE": [12.3, 12.4, 12.4], "range": [0.2, 0.2, 0.1], "range_without_RPBE": [0.2, 0.2, 0.1]}}, "backward": {"rev-vdW-DF2_zero_point_change_to_the_top_eV": 0.0, "rev-vdW-DF2_prefactor_over_the_top_at_300_°C_per_s": "6.1e+11", "log10_rate_constant_per_s": {"rev-vdW-DF2": [8.4, 9.0, 9.4], "r²SCAN+rVV10": [8.4, 9.0, 9.4], "optB88-vdW": [8.3, 8.9, 9.3], "RPBE": [7.7, 8.4, 8.9], "range": [0.7, 0.6, 0.5], "range_without_RPBE": [0.1, 0.1, 0.1]}}}, "in_rev-vdW-DF2": {"apart": {"SiClCH3*": "Si to 2 Mo and 2 Si; Cl to 1 Mo", "SiCH3*": "Si to 2 Mo and 2 Si", "Cl*": "Cl to 1 Mo"}, "along_the_path": {"before": {"eV_against_the_top_on_the_structures_mesh": -0.02, "parting_Si5–Cl6_Å": 2.32, "bonded": "Si to 2 Mo and 2 Si; Cl to 1 Mo"}, "top": {"eV_against_the_top_on_the_structures_mesh": 0.0, "parting_Si5–Cl6_Å": 2.6, "bonded": "Si to 2 Mo and 2 Si; Cl to 1 Mo"}, "after": {"eV_against_the_top_on_the_structures_mesh": -0.11, "parting_Si5–Cl6_Å": 3.39, "bonded": "Si to 2 Mo and 2 Si; Cl to 1 Mo"}}, "at_the_top": {"bonds_to_the_slab_Å": {"Si5–Si(s)": [2.26, 2.26], "Si5–Mo(s)": [2.82, 3.02], "Cl6–Mo(s)": [2.54]}, "own_bonds_Å": {"C1–H2": 1.1, "C1–H3": 1.1, "C1–H4": 1.1, "C1–Si5": 1.88, "Si5–Cl6": 2.6}, "bader_charge_e": -0.51, "bader_charges_e": {"C1": -0.7, "H2": 0.03, "H3": 0.04, "H4": 0.04, "Si5": 0.71, "Cl6": -0.62}, "work_function_eV": {"clean": 4.45, "with_it": 4.48}, "d_band_centre_of_the_bonded_atoms_when_clean_eV": -0.11, "largest_move_of_a_slab_atom_Å": 0.21, "wavenumbers_cm-1": "46i 42 80 108 130 171 231 297 306 707 745 767 1214 1389 1391 2941 3031 3036", "structure_Å": "C1 0.00 0.00 3.55; H2 0.27 1.06 3.60; H3 -0.96 -0.16 4.06; H4 0.77 -0.60 4.06; Si5 -0.14 -0.51 1.75; Cl6 -0.68 -2.93 2.53; Si(s) 1.33 -0.63 0.03; Si(s) -1.54 -0.07 0.04; Mo(s) -0.56 -2.68 0.01; Mo(s) 0.32 1.84 -0.08"}}, "run_times": ["a search for a fragment's poses with the learned potential PET-MAD (90 atoms): 559 s on 16 vCPUs (Intel Xeon).", "a search for a step's saddles with the learned potential PET-MAD (90 atoms): 1,010 s on 16 vCPUs (Intel Xeon).", "rev-vdW-DF2 search for a saddle and its ends in our DFT code, with the learned potential PET-MAD choosing the steps, 2 runs (90 atoms): 353 to 9,755 s each on 16 vCPUs (Intel Xeon).", "rev-vdW-DF2 relaxation of a slab in our DFT code (84 atoms): 23 s on 16 vCPUs (AMD EPYC).", "rev-vdW-DF2 single point on a slab in our DFT code, with a search for lower electronic states, 3 runs (84 to 90 atoms): 23 to 313 s each on 16 vCPUs (AMD EPYC).", "r²SCAN+rVV10 single point on a slab in our DFT code, with a search for lower electronic states, 2 runs (84 to 90 atoms): 89 to 111 s each on 16 vCPUs (AMD EPYC).", "optB88-vdW single point on a slab in our DFT code, with a search for lower electronic states, 2 runs (84 to 90 atoms): 34 to 66 s each on 16 vCPUs (AMD EPYC).", "RPBE single point on a slab in our DFT code, with a search for lower electronic states, 2 runs (84 to 90 atoms): 37 to 43 s each on 16 vCPUs (AMD EPYC).", "searches for saddles and their ends with a learned potential, and not DFT (90 atoms): 34 s on one shared H100.", "rev-vdW-DF2 force constants of an adsorbate by finite differences in our DFT code (90 atoms): 478 s on 16 vCPUs (AMD EPYC)."]}